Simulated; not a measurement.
{"formula": "Sc3Fe", "space_group": "Cmcm", "property": "Bader charges", "method": {"name": "r²SCAN, with Bader's analysis of the density", "program": "our DFT code", "known_error": "In our tests on over 100 crystals, our DFT code's and VASP's mean charges of an element differed by 0.01 e in the median, and by about 0.3 e at most, in perchlorates, where our DFT code's match a calculation with all the electrons."}, "notes": ["A Bader charge is not an oxidation state: in a salt it's usually smaller, and in an alloy it also counts how the atoms share the space.", "Our own script averages the atoms' charges, and gives any maximum of the density on a bond between two like atoms of a non-metal or metalloid to those atoms.", "Electrons between the atoms, as in an electride, count as an atom's unless the density has a maximum there.", "The remaining notes are on the crystal's structure and ground state.", "r²SCAN puts the magnetic metals Cr, Fe and Co too low in energy beside many of their compounds, so one that has been made can seem unstable, most of all where that element is among its competing phases.", "r²SCAN can give a metal moments that are too large, or that the real one lacks, and can choose the wrong order."], "caution": "Some of these results are doubtful; see the notes after them.", "values": {"mean_charges_e": {"Sc": null, "Fe": -2.74}, "mean_basin_volumes_Å3": {"Sc": 15.9, "Fe": 32.3}, "electrons_outside_the_atoms_per_formula_unit": null}, "structure": {"cell": {"a": 3.487, "b": 11.304, "c": 8.444}, "sites": [["Sc", "4c", 0, 0.0673, 0.25], ["Sc", "8f", 0, 0.3581, 0.0613], ["Fe", "4c", 0, 0.7416, 0.25]], "relaxed_in": "r²SCAN", "starting_structure": "a calculated one from the Alexandria database"}, "ground_state": {"method": "r²SCAN", "program": "our DFT code", "energy_above_hull_meV_per_atom": 80, "magnetic_order": "antiferromagnetic"}, "notes_on_the_results": {"notes": ["The density has maxima away from the nuclei, whose 0.33 electrons per formula unit belong to no atom.", "Some are so faint that a small change of the density could remove them. Sc has +1.02 e with them and about +0.91 without, so its charge is not settled.", "The basins leave out 4% of the cell, where the density is under 0.001 electrons per bohr³ or belongs to no atom.", "The remaining notes are on the crystal's structure and ground state.", "Against the structure on which the magnetic orders were first compared, the lowest one's relaxation strains the crystal by up to 3.0%."]}, "run_times": {"this_property": ["Our DFT code, r²SCAN single point with Bader charges (8 atoms, 576 k-points, spin-polarised): 58 s on 16 vCPUs (AMD EPYC)."]}}